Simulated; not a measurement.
{"formula": "AgScSeS", "space_group": "Cm", "property": "phonon spectrum", "method": {"name": "harmonic phonons by finite displacements in r²SCAN", "program": "The DFT code for the forces and phonopy 4.13 for the interpolation, with our own scripts for the force constants and sums", "known_error": "In our tests of r²SCAN on insulators without moments, the highest optical frequency at Γ, without any longitudinal shift, was typically 1.3% from the measured one (91 crystals) and the entropy at 298 K 1.2% (62), with nine in ten within about 6 and 4%, but one soft polar mode was 30% too low."}, "notes": ["The force constants are from frozen waves at 14 distinct wavevectors, on a superlattice that is at least 13 Å across.", "The LO–TO splitting is from Born charges and ε∞ found by perturbation theory with r²SCAN.", "The optical frequencies at Γ are without the shift of the longitudinal modes.", "The sums over the modes are given whether or not the crystal survives to each temperature, and leave out anharmonicity and thermal expansion.", "An instability between the calculated wavevectors could be missed, as could a weak one to a uniform strain.", "The Debye temperature is that of a Debye spectrum with the same mean frequency, and can lie far from the usual one, which rests on the sound waves.", "The dispersion's lines are in the reciprocal axes of the conventional cell, and run from Γ up to the wave that doubles the primitive cell. A point with * is interpolated, which is least sure for the lowest branches, and can make a real mode imaginary. At ζ = 0 the longitudinal modes have their shift for that direction.", "Wavevectors q are in the reciprocal axes of the conventional cell.", "The remaining notes are on the crystal's structure and ground state.", "r²SCAN puts Cu's and Ag's filled d levels too high, so such a compound's gap is typically 0.6 to 1.1 eV too narrow, and can close."], "caution": "Some of these results are doubtful; see the notes after them.", "structure": {"cell": {"a": 6.68, "b": 3.797, "c": 6.596, "beta": 95.66}, "sites": [["Ag", "2a", 0, 0, 0], ["Sc", "2a", 0.0707, 0, 0.5129], ["Se", "2a", 0.7131, 0, 0.2711], ["S", "2a", 0.4201, 0, 0.7208]], "relaxed_in": "r²SCAN", "starting_structure": "a calculated one from the Alexandria database"}, "values": {"has_imaginary_modes": null, "highest_frequency_cm-1": 344, "optical_frequencies_at_gamma_cm-1": [52, 67, 116, 156, 156, 217, 218, 234, 304], "highest_longitudinal_frequency_at_gamma_cm-1": 344, "frequencies_at_zone_boundary_cm-1": {"q = (0, 0, 1/2)": [9, 26, 51, 57, 92, 108, 152, 159, 216, 218, 232, 344], "q = (1/2, 1/2, 0)": [35, 55, 74, 118, 126, 142, 159, 194, 206, 228, 279, 298], "q = (1/2, 1/2, 1/2)": [38, 67, 75, 107, 120, 147, 160, 192, 214, 231, 273, 288], "q = (1, 0, 0)": [42, 47, 76, 116, 124, 144, 154, 195, 215, 221, 265, 289], "q = (1, 0, 1/2)": [48, 48, 73, 110, 122, 142, 162, 192, 214, 222, 262, 298]}, "dispersion_cm-1": {"(ζ, 0, 0)": {"ζ = 0": [0, 0, 0, 55, 67, 116, 156, 166, 217, 230, 298, 320], "ζ = 1/4*": [24, 26, 41, 72, 79, 113, 156, 176, 217, 225, 290, 317], "ζ = 1/2": [39, 41, 59, 89, 106, 133, 156, 190, 214, 217, 269, 311], "ζ = 3/4*": [42, 46, 73, 108, 112, 155, 155, 189, 216, 218, 259, 300], "ζ = 1": [42, 47, 76, 116, 124, 144, 154, 195, 215, 221, 265, 289]}, "(0, ζ, 0)": {"ζ = 0": [0, 0, 0, 52, 70, 115, 156, 164, 218, 234, 304, 312], "ζ = 1/4*": [30, 38, 59, 83, 95, 123, 158, 198, 217, 223, 271, 314], "ζ = 1/2": [36, 61, 73, 106, 135, 154, 180, 188, 200, 248, 263, 291], "ζ = 3/4*": [44, 57, 73, 121, 137, 150, 190, 194, 213, 248, 250, 274], "ζ = 1": [42, 47, 76, 116, 124, 144, 154, 195, 215, 221, 265, 289]}, "(0, 0, ζ)": {"ζ = 0": [0, 0, 0, 52, 67, 126, 156, 156, 217, 218, 235, 344], "ζ = 1/8*": [2, 10, 29, 53, 65, 125, 155, 156, 217, 218, 235, 344], "ζ = 1/4*": [5, 19, 52, 59, 60, 121, 154, 158, 216, 219, 234, 344], "ζ = 3/8*": [8, 24, 53, 56, 80, 115, 153, 159, 216, 218, 233, 344], "ζ = 1/2": [9, 26, 51, 57, 92, 108, 152, 159, 216, 218, 232, 344]}}, "density_of_states": {"bin_width_cm-1": 20, "percent_of_modes": [0, 7, 10, 9, 4, 8, 6, 9, 5, 8, 9, 6, 5, 5, 5, 3, 0, 0]}, "mean_frequency_cm-1": 156, "mean_frequency_by_element_cm-1": {"Ag": 62, "Sc": 195, "Se": 141, "S": 226}, "debye_temperature_of_the_mean_frequency_K": 299, "widest_gap_cm-1": 0, "zero_point_energy_meV_per_atom": 29.0, "vibrational_free_energy_meV_per_atom": {"50 K": 28, "100 K": 23, "200 K": 0, "298 K": -34, "600 K": -180, "1000 K": -433}, "vibrational_entropy_J_per_K_mol_atoms": {"50 K": 5.9, "100 K": 14.6, "200 K": 28.2, "298 K": 37.3, "600 K": 54.2, "1000 K": 66.8}, "isochoric_heat_capacity_J_per_K_mol_atoms": {"50 K": 8.8, "100 K": 16.5, "200 K": 22.0, "298 K": 23.5, "600 K": 24.6, "1000 K": 24.8}, "isochoric_specific_heat_at_298_K_J_per_g_K": 0.357, "mean_on_site_force_constant_N_per_m": {"Ag": 31, "Sc": 113, "Se": 104, "S": 104}, "rms_displacement_along_one_axis_at_298_K_Å": null, "rms_displacement_along_one_axis_at_0_K_Å": null, "rms_displacement_by_axis_at_298_K_Å": null}, "ground_state": {"method": "r²SCAN", "program": "dft", "energy_above_hull_meV_per_atom": 29, "magnetic_order": "none"}, "notes_on_the_results": {"notes": ["The mode of 9 cm⁻¹ at q = (0, 0, 1/2) is within the calculation's noise of zero, and so might be imaginary.", "The zone's boundary is listed only where a wave doubles the cell. The softest mode there has 42% of its kinetic energy on Se, 27% on Sc, 19% on S and 12% on Ag, and moves the atoms mostly along b.", "The spectrum has no gap wider than 6 cm⁻¹.", "A mode at Γ or on the zone's boundary is too soft, beside the calculation's noise, to be sure of its frequency or that it's real, so the displacements are unsettled and may be far off, and the sums at 50 to 200 K are less sure than the rest."]}, "run_times": {"this_property": ["r²SCAN single point, 65 runs: from 14 s (4 atoms, 256 k-points) to 44 s (8 atoms, 128 k-points) on 4 vCPUs (Intel Xeon), summing to 31 min.", "r²SCAN single point, 76 runs (16 atoms, 64 k-points): 8 to 35 s each on 16 vCPUs, summing to 22 min.", "r²SCAN DFPT permittivity and Born charges with their ground state (4 atoms, 160 k-points, 726-point k-mesh for the density and further k-points of its own for the field's response): 1.9 min on 4 vCPUs (Intel Xeon).", "phonopy, phonon spectrum and thermal properties from given force constants (4 atoms): 2 s on 4 vCPUs (Intel Xeon).", "phonopy, phonon density of states from given force constants (4 atoms): 1 s on 4 vCPUs (Intel Xeon).", "phonopy, phonon dispersion from given force constants (4 atoms): 1 s on 4 vCPUs (Intel Xeon).", "Together these used 8.1 vCPU-hours."]}}